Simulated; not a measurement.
{"series": "Ions by the loss of H from CHClₙI, in the gas", "what_changes": "the number of Cl ligands, n", "about": "These values are gathered from the members' own records, and the series may have further members that aren't given here. A pair of members is compared in the methods that have both. The methods disagree on it if two put it in opposite orders, each by more than any stated margin, and it's otherwise too close to tell if one is within that margin. Signs are counted likewise. A percentage is null where the mean size is within the margin. Agreement between methods doesn't show that they're right.", "quantities": [{"quantity": "the threshold at 0 K of dissociative attachment, with the electron on what is lost, in eV", "methods_and_checks": ["A threshold is the least energy that an electron has to bring for the parts at rest, with no barrier or resonance calculated, and a negative one means that the step gives out energy. Single points in PySCF, in a triple-zeta basis with diffuse functions (quadruple zeta for CCSD(T)), on ωB97X-D3(BJ) structures, with a shared spin–orbit shift and, unless the value is vertical, zero-point energy. A member may never have been made. Each ion has the lowest form that any start reached. Other isomers weren't searched for, and may lie lower. Thresholds of attachment aren't checked against measurements."], "members": [{"member": "e⁻ + CHI → CI + H⁻", "note": "The methods disagree on the spin of CHI: the triplet is lower in PBE0-D3(BJ) and r²SCAN-D4, by up to 0.25 eV. The relaxed CHI is taken as the singlet in every method. In the reference determinant of CCSD(T), CHI is a mixture of spins (⟨S²⟩ is 0.48, against 0.00 for a pure singlet), which makes CCSD(T) less sure.", "ωB97M-V": 2.75, "PBE0-D3(BJ)": 2.76, "r²SCAN-D4": 2.61, "B2GP-PLYP-D3(BJ)": 2.87, "CCSD(T)": 2.69}, {"member": "e⁻ + CHClI → CClI + H⁻", "ωB97M-V": 3.03, "PBE0-D3(BJ)": 3.29, "r²SCAN-D4": 3.16, "B2GP-PLYP-D3(BJ)": 3.28, "CCSD(T)": 2.99}, {"member": "e⁻ + CHCl2I → CCl2I + H⁻", "ωB97M-V": 3.15, "PBE0-D3(BJ)": 3.13, "r²SCAN-D4": 2.97, "B2GP-PLYP-D3(BJ)": 3.31, "CCSD(T)": 3.2}], "agreement": {"margin": 0.05, "all methods": {"on_each_member's_sign": {"agree": 3, "disagree": 0}, "on_each_pair's_order": {"agree": 2, "disagree": 1}}, "PBE0-D3(BJ) against ωB97M-V": {"on_each_member's_sign": {"agree": 3, "disagree": 0}, "on_each_pair's_order": {"agree": 2, "disagree": 1}, "mean_difference": 0.0833, "mean_absolute_difference_as_percent_of_the_mean_size": 3.2, "mean_absolute_difference_in_changes_between_members_as_percent_of_their_mean_size": 70.0}, "r²SCAN-D4 against ωB97M-V": {"on_each_member's_sign": {"agree": 3, "disagree": 0}, "on_each_pair's_order": {"agree": 2, "disagree": 1}, "mean_difference": -0.0633, "mean_absolute_difference_as_percent_of_the_mean_size": 5.0, "mean_absolute_difference_in_changes_between_members_as_percent_of_their_mean_size": 77.5}, "B2GP-PLYP-D3(BJ) against ωB97M-V": {"on_each_member's_sign": {"agree": 3, "disagree": 0}, "on_each_pair's_order": {"agree": 2, "disagree": 0, "too_close_to_tell": 1}, "mean_difference": 0.177, "mean_absolute_difference_as_percent_of_the_mean_size": 5.9, "mean_absolute_difference_in_changes_between_members_as_percent_of_their_mean_size": 32.5}, "CCSD(T) against ωB97M-V": {"on_each_member's_sign": {"agree": 3, "disagree": 0}, "on_each_pair's_order": {"agree": 3, "disagree": 0}, "mean_difference": -0.0167, "mean_absolute_difference_as_percent_of_the_mean_size": 1.7, "mean_absolute_difference_in_changes_between_members_as_percent_of_their_mean_size": 27.5}}}, {"quantity": "the threshold at 0 K of dissociative ionisation, in eV", "methods_and_checks": ["A threshold is the least energy that an electron has to bring for the parts at rest, with no barrier or resonance calculated, and a negative one means that the step gives out energy. Single points in PySCF, in a triple-zeta basis with diffuse functions (quadruple zeta for CCSD(T)), on ωB97X-D3(BJ) structures, with a shared spin–orbit shift and, unless the value is vertical, zero-point energy. A member may never have been made. Each ion has the lowest form that any start reached. Other isomers weren't searched for, and may lie lower. The check that follows covers only the members that are marked as within it. On 16 measured thresholds of dissociative ionisation (of halomethanes, three hydrides and three carbonyls), ωB97M-V is off by a mean of 0.25 eV (2.1%), which passes the limit of 3% that was set beforehand, as do its trends."], "members": [{"member": "e⁻ + CHI → CI⁺ + H + 2 e⁻", "note": "It's within the check. The methods disagree on the spin of CHI: the triplet is lower in PBE0-D3(BJ) and r²SCAN-D4, by up to 0.25 eV. The relaxed CHI is taken as the singlet in every method. In the reference determinant of CCSD(T), CHI is a mixture of spins (⟨S²⟩ is 0.48, against 0.00 for a pure singlet), which makes CCSD(T) less sure.", "ωB97M-V": 12.07, "PBE0-D3(BJ)": 12.07, "r²SCAN-D4": 12.01, "B2GP-PLYP-D3(BJ)": 11.84, "CCSD(T)": 11.79}, {"member": "e⁻ + CHClI → CClI⁺ + H + 2 e⁻", "ωB97M-V": 12.38, "PBE0-D3(BJ)": 12.29, "r²SCAN-D4": 12.21, "B2GP-PLYP-D3(BJ)": 12.22, "CCSD(T)": 12.32}, {"member": "e⁻ + CHCl2I → CCl2I⁺ + H + 2 e⁻", "note": "It's within the check.", "ωB97M-V": 11.7, "PBE0-D3(BJ)": 11.55, "r²SCAN-D4": 11.45, "B2GP-PLYP-D3(BJ)": 11.57, "CCSD(T)": 11.73}], "agreement": {"margin": 0.05, "all methods": {"on_each_member's_sign": {"agree": 3, "disagree": 0}, "on_each_pair's_order": {"agree": 3, "disagree": 0}}, "PBE0-D3(BJ) against ωB97M-V": {"on_each_member's_sign": {"agree": 3, "disagree": 0}, "on_each_pair's_order": {"agree": 3, "disagree": 0}, "mean_difference": -0.08, "mean_absolute_difference_as_percent_of_the_mean_size": 0.7, "mean_absolute_difference_in_changes_between_members_as_percent_of_their_mean_size": 22.1}, "r²SCAN-D4 against ωB97M-V": {"on_each_member's_sign": {"agree": 3, "disagree": 0}, "on_each_pair's_order": {"agree": 3, "disagree": 0}, "mean_difference": -0.16, "mean_absolute_difference_as_percent_of_the_mean_size": 1.3, "mean_absolute_difference_in_changes_between_members_as_percent_of_their_mean_size": 27.9}, "B2GP-PLYP-D3(BJ) against ωB97M-V": {"on_each_member's_sign": {"agree": 3, "disagree": 0}, "on_each_pair's_order": {"agree": 3, "disagree": 0}, "mean_difference": -0.173, "mean_absolute_difference_as_percent_of_the_mean_size": 1.4, "mean_absolute_difference_in_changes_between_members_as_percent_of_their_mean_size": 14.7}, "CCSD(T) against ωB97M-V": {"on_each_member's_sign": {"agree": 3, "disagree": 0}, "on_each_pair's_order": {"agree": 3, "disagree": 0}, "mean_difference": -0.103, "mean_absolute_difference_as_percent_of_the_mean_size": 1.0, "mean_absolute_difference_in_changes_between_members_as_percent_of_their_mean_size": 45.6}}}, {"quantity": "the threshold at 0 K of dissociative attachment, with the electron on what remains, in eV", "methods_and_checks": ["A threshold is the least energy that an electron has to bring for the parts at rest, with no barrier or resonance calculated, and a negative one means that the step gives out energy. Single points in PySCF, in a triple-zeta basis with diffuse functions (quadruple zeta for CCSD(T)), on ωB97X-D3(BJ) structures, with a shared spin–orbit shift and, unless the value is vertical, zero-point energy. A member may never have been made. Each ion has the lowest form that any start reached. Other isomers weren't searched for, and may lie lower. Thresholds of attachment aren't checked against measurements."], "members": [{"member": "e⁻ + CHI → CI⁻ + H", "note": "The methods disagree on the spin of CHI: the triplet is lower in PBE0-D3(BJ) and r²SCAN-D4, by up to 0.25 eV. The relaxed CHI is taken as the singlet in every method. In the reference determinant of CCSD(T), CHI is a mixture of spins (⟨S²⟩ is 0.48, against 0.00 for a pure singlet), which makes CCSD(T) less sure.", "ωB97M-V": 1.76, "PBE0-D3(BJ)": 1.54, "r²SCAN-D4": 1.42, "B2GP-PLYP-D3(BJ)": 1.66, "CCSD(T)": 1.72}, {"member": "e⁻ + CHClI → CClI⁻ + H", "ωB97M-V": 1.86, "PBE0-D3(BJ)": 1.82, "r²SCAN-D4": 1.72, "B2GP-PLYP-D3(BJ)": 1.82, "CCSD(T)": 1.78}, {"member": "e⁻ + CHCl2I → CCl2I⁻ + H", "ωB97M-V": 1.77, "PBE0-D3(BJ)": 1.7, "r²SCAN-D4": 1.54, "B2GP-PLYP-D3(BJ)": 1.72, "CCSD(T)": 1.69}], "agreement": {"margin": 0.05, "all methods": {"on_each_member's_sign": {"agree": 3, "disagree": 0}, "on_each_pair's_order": {"agree": 2, "disagree": 0, "too_close_to_tell": 1}}, "PBE0-D3(BJ) against ωB97M-V": {"on_each_member's_sign": {"agree": 3, "disagree": 0}, "on_each_pair's_order": {"agree": 2, "disagree": 0, "too_close_to_tell": 1}, "mean_difference": -0.11, "mean_absolute_difference_as_percent_of_the_mean_size": 6.1, "mean_absolute_difference_in_changes_between_members_as_percent_of_their_mean_size": 180.0}, "r²SCAN-D4 against ωB97M-V": {"on_each_member's_sign": {"agree": 3, "disagree": 0}, "on_each_pair's_order": {"agree": 2, "disagree": 0, "too_close_to_tell": 1}, "mean_difference": -0.237, "mean_absolute_difference_as_percent_of_the_mean_size": 13.2, "mean_absolute_difference_in_changes_between_members_as_percent_of_their_mean_size": 200.0}, "B2GP-PLYP-D3(BJ) against ωB97M-V": {"on_each_member's_sign": {"agree": 3, "disagree": 0}, "on_each_pair's_order": {"agree": 2, "disagree": 0, "too_close_to_tell": 1}, "mean_difference": -0.0633, "mean_absolute_difference_as_percent_of_the_mean_size": 3.5, "mean_absolute_difference_in_changes_between_members_as_percent_of_their_mean_size": 60.0}, "CCSD(T) against ωB97M-V": {"on_each_member's_sign": {"agree": 3, "disagree": 0}, "on_each_pair's_order": {"agree": 2, "disagree": 0, "too_close_to_tell": 1}, "mean_difference": -0.0667, "mean_absolute_difference_as_percent_of_the_mean_size": 3.7, "mean_absolute_difference_in_changes_between_members_as_percent_of_their_mean_size": 40.0}}}]}